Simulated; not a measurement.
{"formula": "CsK2RhO4", "space_group": "I-42m", "property": "Bader charges", "method": {"name": "r²SCAN, with Bader's analysis of the density", "program": "our DFT code", "known_error": "In our tests on over 100 crystals, our DFT code's and VASP's mean charges of an element differed by 0.01 e in the median, and by about 0.3 e at most, in perchlorates, where our DFT code's match a calculation with all the electrons."}, "notes": ["A Bader charge is not an oxidation state: in a salt it's usually smaller, and in an alloy it also counts how the atoms share the space.", "Our own script averages the atoms' charges, and gives any maximum of the density on a bond between two like atoms of a non-metal or metalloid to those atoms.", "The remaining notes are on the crystal's structure and ground state.", "In our tests on compounds of Rh, Ir, Pd, Pt or Au with oxygen or a halogen, the gap in r²SCAN was typically 30 to 50% narrower than HSE06's, which may itself be too wide."], "values": {"mean_charges_e": {"Cs": 0.85, "K": 0.84, "Rh": 1.59, "O": -1.03}, "mean_basin_volumes_Å3": {"Cs": 35.7, "K": 20.7, "Rh": 14.8, "O": 18.7}}, "structure": {"cell": {"a": 6.554, "c": 7.765}, "sites": [["Cs", "2a", 0, 0, 0], ["K", "4d", 0, 0.5, 0.25], ["Rh", "2b", 0, 0, 0.5], ["O", "8i", 0.1678, 0.1678, 0.3735]], "relaxed_in": "r²SCAN", "starting_structure": "a calculated one from the Alexandria database"}, "ground_state": {"method": "r²SCAN", "program": "our DFT code", "energy_above_hull_meV_per_atom": 64, "magnetic_order": "none"}, "run_times": {"this_property": ["Our DFT code, r²SCAN single point with Bader charges (8 atoms, 6×6×6 k-mesh): 15 s on 4 vCPUs (Intel Xeon)."]}}